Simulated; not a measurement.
{"formula": "C9H22ClNO6", "space_group": "P-1", "property": "refractive index and optical absorption", "method": {"name": "r²SCAN+rVV10 by independent particles, moved to HSE06's gap, without excitons, local fields, phonons or spin–orbit coupling", "program": "dft", "known_error": "In our tests on three crystals of molecules or rare-gas atoms the refractive index was 6 to 9% too high, partly because their relaxed cells are denser than the measured ones."}, "notes": ["The onsets rest on HSE06's gap, which is too narrow in such crystals, and leave out excitons, which lower a real edge and so take back much of that error, or reverse it. In our two tests, that gap lay 0.3 and 0.4 eV above the measured edge of absorption.", "The remaining notes are on the crystal's structure and ground state.", "In a crystal of molecules, the gap in r²SCAN+rVV10 was typically 35 to 45% narrower than by G₀W₀ in our tests."], "values": {"refractive_index_at_long_wavelengths": 1.6, "electronic_permittivity": 2.54, "refractive_index_at_589_nm": 1.61, "refractive_index_at_589_nm_by_polarisation": {"at 45° from c": 1.59, "another way at 45° from c": 1.61, "at 40° from b": 1.62}, "birefringence_at_long_wavelengths": 0.028, "birefringence_at_589_nm": 0.028, "abbe_number": 74, "onset_of_direct_absorption_at_1_per_μm_eV": 7.6, "onset_above_band_gap_eV": 0.17, "onset_of_direct_absorption_at_10_per_μm_eV": 8.14, "direct_absorption_at_589_nm_per_μm": 0, "efficiency_of_an_ideal_solar_cell_0.5_μm_thick_by_direct_absorption_percent": 0.0}, "structure": {"cell": {"a": 6.833, "b": 8.126, "c": 10.988, "alpha": 91.97, "beta": 102.68, "gamma": 90.72}, "sites": [["C", "2i", 0.0392, 0.4973, 0.2413], ["C", "2i", 0.0791, 0.8605, 0.6271], ["C", "2i", 0.0983, 0.2128, 0.1472], ["C", "2i", 0.1069, 0.2466, 0.3819], ["C", "2i", 0.1143, 0.8092, 0.9278], ["C", "2i", 0.167, 0.6197, 0.3344], ["C", "2i", 0.1813, 0.4882, 0.7581], ["C", "2i", 0.2447, 0.2664, 0.0691], ["C", "2i", 0.3, 0.1539, 0.4308], ["H", "2i", 0.0553, 0.527, 0.1478], ["H", "2i", 0.0919, 0.8768, 0.5303], ["H", "2i", 0.1001, 0.3484, 0.4478], ["H", "2i", 0.117, 0.9215, 0.9864], ["H", "2i", 0.1131, 0.7435, 0.312], ["H", "2i", 0.1443, 0.0929, 0.184], ["H", "2i", 0.1538, 0.5971, 0.4296], ["H", "2i", 0.196, 0.0576, 0.7239], ["H", "2i", 0.2144, 0.798, 0.673], ["H", "2i", 0.219, 0.8311, 0.8678], ["H", "2i", 0.225, 0.367, 0.7952], ["H", "2i", 0.2161, 0.3907, 0.0359], ["H", "2i", 0.2272, 0.1824, -0.013], ["H", "2i", 0.2828, 0.3529, 0.2808], ["H", "2i", 0.2725, 0.5797, 0.8209], ["H", "2i", 0.3008, 0.7088, 0.0588], ["H", "2i", 0.2947, 0.1101, 0.5232], ["H", "2i", 0.3128, 0.0469, 0.3703], ["H", "2i", 0.3562, 0.5245, 0.6434], ["H", "2i", 0.4098, 0.6957, 0.2794], ["H", "2i", 0.4732, 0.152, 0.1619], ["H", "2i", 0.5064, 0.3127, 0.5186], ["O", "2i", 0.0604, 0.0158, 0.6871], ["O", "2i", 0.1732, 0.6737, 0.0046], ["O", "2i", 0.2152, 0.4976, 0.6349], ["O", "2i", 0.3748, 0.6077, 0.3309], ["O", "2i", 0.4432, 0.2668, 0.1423], ["O", "2i", 0.4707, 0.2575, 0.4359], ["N", "2i", 0.1293, 0.3275, 0.2625], ["Cl", "2i", 0.4991, 0.8893, 0.1876]], "relaxed_in": "r²SCAN+rVV10", "starting_structure": "a measured one from the Crystallography Open Database"}, "ground_state": {"method": "r²SCAN+rVV10", "program": "dft", "energy_above_hull_meV_per_atom": 185, "magnetic_order": "none"}, "notes_on_the_results": {"notes": ["Every transition is moved up by 1.28 eV, which makes the least direct gap 7.43 eV, as in HSE06. That is also its band gap.", "The transition across r²SCAN+rVV10's least direct gap, at Γ, is forbidden or nearly so: its Kane energy 2|p|²/m is under 0.01 eV. The first transition at that point whose mean Kane energy is 1 eV or more lies 0.81 eV higher.", "Some polarisation reaches 1 per μm at 7.53 eV, and at 7.71 eV all of them do, a spread of 0.18 eV. The first polarisation lies at 36° from a and the last at 52° from a, 86° apart.", "Up to 14 eV, the mean ε₂, smoothed by 0.1 eV, has a peak of 3.8 at 13.4 eV."]}, "run_times": {"this_property": ["HSE06 single point with band energies (78 atoms, 12 k-points, bands at 7 k-points): 71 s on 16 vCPUs (Intel Xeon).", "r²SCAN+rVV10 single point with independent-particle optics (78 atoms, 32 k-points, 8-point k-mesh for the optics, 277 bands, k·p interpolation between the k-points): 2.2 min on 16 vCPUs (Intel Xeon).", "r²SCAN+rVV10 single point with independent-particle optics (78 atoms, 32 k-points, 1 k-point for the optics, 123 empty bands): 47 s on 16 vCPUs (Intel Xeon).", "Together these used 67 vCPU-minutes."]}}